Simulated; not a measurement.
{"formula": "InAlP2", "space_group": "P-4m2", "property": "barrier to an ion's migration", "of": {"ion": "P", "charge": -3, "mechanism": "vacancy", "path": "the easiest"}, "method": {"name": "r²SCAN in a supercell, on paths from nudged elastic bands in the learned potential PET-MAD", "program": "The DFT code, with UPET 0.3.1 and ASE 3.30 for the paths", "known_error": "Ions with a charge of over 2, whose supercells err more, weren't tested against measurements, but plain r²SCAN missed 15 measured barriers of other vacancies by 0.12 eV on average."}, "notes": ["The remaining notes are on the crystal's structure and ground state.", "The gap in r²SCAN is typically 20 to 30% too narrow, by our tests."], "caution": "Some of these results are doubtful; see the notes after them.", "values": {"barrier_eV": null}, "structure": {"cell": {"a": 4.017, "c": 5.693}, "sites": [["In", "1a", 0, 0, 0], ["Al", "1c", 0.5, 0.5, 0.5], ["P", "2g", 0, 0.5, 0.2725]], "relaxed_in": "r²SCAN", "starting_structure": "a calculated one, made by putting other elements into a structure from the Materials Project or the Crystallography Open Database and relaxing it with the learned potential PET-OMat"}, "ground_state": {"method": "r²SCAN", "program": "dft", "energy_above_hull_meV_per_atom": 14, "magnetic_order": "none"}, "notes_on_the_results": {"notes": ["No barrier is given, since with the charge of P as a simple ion, the vacancy's supercell has an empty level that is no higher than the top of the crystal's valence band, so the vacancy wouldn't keep that charge in r²SCAN.", "The search ran in the learned potential PET-MAD, in a supercell of 64 atoms that repeats every 11.4 Å, with the crystal's lattice held. The vacancy is made by removing P³⁻, against a uniform background charge. A real vacancy may take a lower charge than that.", "Energies are counted from the vacancy's lowest form, and the potential's values, in the same supercell, are in brackets. Those values and all of the potential's other figures below come from structures that the potential relaxed and DFT didn't. The hop calculated in r²SCAN is one of 3.84 Å along ⟨111⟩, with its saddle at 1.06 eV (2.45).", "The potential's own energies, on structures that it relaxed and DFT didn't, give 2.45 eV in this supercell. Taken as they stand, DFT's give a path in the ab plane at 1.06 eV. That figure fails a check, so it may be far off, and doesn't count as a value.", "In the supercell the potential has 2.45 eV for the saddle that limits its own easiest path, and on the same structures, with no atom moved, a second potential, PET-OMat, has 2.23 eV.", "The remaining notes are on the crystal's structure and ground state.", "Another structure of this formula, one from Alexandria in space group I-42d, lies 14 meV per atom below the crystal."]}, "run_times": {"this_property": ["The learned potential PET-MAD, relaxations and nudged elastic bands for a vacancy's hops, then single points of the smaller cell in PET-OMat (63 atoms, at least 5 paths, minima and saddles relaxed again with 255 atoms): 9.8 min on 16 vCPUs (Intel Xeon).", "The learned potential PET-MAD, finite-difference Hessian to precondition DFT's steps, 2 runs (63 atoms): 37 to 43 s each on 4 vCPUs.", "r²SCAN single point, 14 runs (63 atoms, 1 k-point, charged cell): 19 to 27 s each on 4 vCPUs (AMD EPYC), summing to 5.5 min.", "Together these used 3.1 vCPU-hours."]}}